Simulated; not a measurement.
{"material": "Pm-3m LiTl(111) on Pnma IrSi(101)", "family": "joints between two conductors", "design": {"substrate": "IrSi", "film": "LiTl", "fit": 1}, "method": "One abrupt interface between two stoichiometric slabs in vacuum, at 0 K, with the film strained to the substrate. Indices are on the axes of each space group's standard setting. Each crystal was relaxed beforehand in r²SCAN+rVV10 in VASP. The learned potential PET-MAD ranked its faces and endings, and with D3 chose the arrangement, and but for magnetic metals and some other magnets set the film's thinning and inner displacements and each slab's far face, which DFT holds as they are. r²SCAN+rVV10 in our DFT code (PAW, 480 eV, dipole correction) relaxed up to 6 Å on each side of the interface, and the same atoms of each slab alone, for up to three pairs of endings. The values are those of the pair with the highest work of separation less the cost of its two cuts, which is the potential's less what the bare slabs gain in DFT.", "check_against_measurements": {"summary": "The works were compared with published values for 30 pairs. The 6 pairs of solid elements, whose values rest on estimated surface energies, were 0.27 J/m² off (root mean square), but the 24 of a metal on a carbide, nitride or boride, mostly measured as liquid drops and then raised by 28% (the median by which the solid metals' calculated surface energies exceed their liquids' measured surface tensions), were 1.3 J/m² too high on average, and their differences hardly beat predicting none (1.15 against 1.26 J/m²). The work functions of 41 faces, nearly all of elements, were 0.31 eV off, and 0.11 eV too low on average. Works between other compounds, and the distance, are unchecked. About a fifth of the library was added after this comparison: most of its magnets, ordered alloys and semimetals, every crystal of over 24 atoms, and those with Pr, Nd or a noble gas.", "properties": {"work of separation": {"bar": "missed, with an error in a change of 1.18 J/m², against a bar of 0.45 and 1.44 for predicting no change", "least_change_taken_as_resolved": "1.45 J/m²"}, "contact potential": {"bar": "missed, with an error in a change of 0.41 eV, against a bar of 0.30 and 0.82 for predicting no change", "least_change_taken_as_resolved": "0.45 eV"}}}, "warnings": ["Nothing tests how far the two crystals would react in time, or whether this interface could be grown. Other faces, endings or oxygen contents can give very different values."], "substrate": {"formula": "IrSi", "space_group": "Pnma", "lattice_lengths_A": [5.529, 3.248, 6.244], "face": "(101)", "cells_in_the_ending": 1, "outer_planes_before_relaxing": "Si, Ir₂Si at 0.7 Å, Ir₂Si at 2.5 Å", "on_the_relaxed_bare_face": "each element's outermost atom lies at a depth of 0.0 Å for Si and 0.6 Å for Ir", "bare_work_function_eV": 5.24}, "film": {"formula": "LiTl", "space_group": "Pm-3m", "lattice_lengths_A": [3.43, 3.43, 3.43], "face": "(111)", "cells_in_the_ending": 1, "outer_planes_before_relaxing": "Li, Tl at 1.0 Å, Li at 2.0 Å, Tl at 3.0 Å", "on_the_relaxed_bare_face": "each element's outermost atom lies at a depth of 0.0 Å for Li and 0.9 Å for Tl", "note": "The lattice lengths are the unstrained crystal's, and the bare levels the strained film's.", "bare_work_function_eV": 3.2}, "fit": "4 cells of LiTl(111) on 3 of IrSi(101), with [1-21] along [10-1], in 81.3 Å² and 120 atoms; the film is strained by +0.4% and −0.7% in the plane and +0.3% along its normal", "values": {"work_of_separation_J_per_m2": 1.97, "shortest_distance_across_A": 2.46, "contact_potential_eV": -2.04}, "standard_errors": {"work_of_separation_J_per_m2": 0.01, "contact_potential_eV": 0.32, "shortest_distance_across_A": 0.11}, "definitions": {"work_of_separation_J_per_m2": "The energy to part the interface into two relaxed slabs, with the film still strained.", "shortest_distance_across_A": "The shortest distance between an atom of the substrate and one of the film.", "contact_potential_eV": "The film's work function less the substrate's, on the bare faces that join.", "standard_errors": "Rough allowances for tied endings, a field in a slab, charge in r²SCAN's bands or a semimetal's gap on the k-mesh. They aren't statistical, and leave out the method's own error."}, "search": ["the learned potential PET-MAD, with D3's dispersion, relaxed 32 placings of 2 pairs of endings, and has a work of separation of 1.98 J/m² for this one", "IrSi ends, before relaxing and in one cell of its face, in Si, Ir₂Si at 0.7 Å, Ir₂Si at 2.5 Å", "LiTl ends, before relaxing and in one cell of its face, in Li, Tl at 1.0 Å, Li at 2.0 Å, Tl at 3.0 Å"], "other_endings": ["in the same DFT with LiTl ending in Tl, Li at 1.0 Å, Tl at 2.0 Å, Li at 3.0 Å, which ranks 0.02 J/m² behind: contact potential −1.40 eV and work of separation 1.95 J/m², with a bare work function of 3.84 eV for LiTl and Li–Ir nearest across (its joined cell's furthest atom, of Li, moved 1.30 Å; less sure, for a rearranged joined cell)", "another pair of endings ties with the first, in this ranking or in the potential's alone, so its values could have come first"], "bonding": "shortest distance across 2.46 Å (Li–Ir, the film's atom first); contacts within 1.17 times their covalent radii and 0.7 Å of both atoms' shortest: Li–Ir 8.6 per nm² at 2.46–2.80 Å, Li–Si 4.9 per nm² at 2.48–2.59 Å, Tl–Si 2.5 per nm² at 2.81–2.82 Å, Tl–Ir 6.2 per nm² at 2.89–3.05 Å", "structure": {"cell_A": [[0.0, 8.34, 0.0], [-9.743, 0.0, 0.0], [0.0, 0.0, 38.4]], "symbols": "Si Si Ir Ir Ir Ir Si Si Si Si Ir Ir Ir Ir Si Si Si Si Ir Ir Ir Ir Si Si Si Si Ir Ir Ir Ir Si Si Si Si Ir Ir Ir Ir Si Si Si Si Ir Ir Ir Ir Si Si Si Si Ir Ir Ir Ir Si Si Si Si Ir Ir Ir Ir Si Si Si Si Ir Ir Ir Ir Si Si Tl Li Tl Li Tl Li Tl Li Tl Li Tl Li Tl Li Tl Li Tl Li Tl Li Tl Li Tl Li Tl Li Tl Li Tl Li Tl Li Tl Li Tl Li Tl Li Tl Li Tl Li Tl Li Tl Li Tl Li", "substrate_atoms": 72, "positions_from_the_learned_potential_A": [[-5.69, 4.07, 7.64], [-5.69, 0.39, 8.07], [-4.06, 2.26, 8.24], [-5.69, 6.36, 8.38], [-4.06, 8.29, 9.93], [-5.69, 4.03, 10.01], [-4.06, 5.85, 10.08], [-4.06, 2.25, 10.66], [-5.69, 0.35, 11.65], [-5.68, 5.11, 12.18], [-4.06, 6.86, 12.35], [-5.68, 2.66, 12.4], [-3.98, 4.63, 14.05], [-5.68, 0.45, 14.07], [-4.03, 2.17, 14.26], [-4.06, 6.96, 14.76], [-5.68, 5.05, 15.65], [-5.68, 1.5, 16.27], [-4.02, 3.23, 16.43], [-5.69, 7.38, 16.44], [-4.19, 0.98, 18.13], [-5.68, 5.09, 18.06], [-4.15, 6.96, 18.39], [-4.27, 3.28, 18.82], [-2.44, 4.07, 7.64], [-2.44, 0.39, 8.07], [-0.82, 2.26, 8.24], [-2.44, 6.36, 8.38], [-0.82, 8.29, 9.93], [-2.44, 4.03, 10.01], [-0.81, 5.85, 10.08], [-0.81, 2.25, 10.66], [-2.44, 0.35, 11.65], [-2.43, 5.11, 12.18], [-0.81, 6.86, 12.35], [-2.44, 2.66, 12.4], [-0.81, 4.66, 14.1], [-2.39, 0.44, 14.12], [-0.81, 2.22, 14.3], [-0.81, 6.99, 14.87], [-2.44, 5.07, 15.84], [-2.41, 1.46, 16.43], [-0.81, 3.29, 16.54], [-2.54, 7.38, 16.57], [-0.8, 0.95, 18.22], [-2.66, 5.11, 18.29], [-0.81, 6.81, 18.18], [-0.8, 3.39, 18.88], [-8.94, 4.07, 7.64], [-8.94, 0.39, 8.07], [-7.31, 2.26, 8.24], [-8.94, 6.36, 8.38], [-7.31, 8.29, 9.93], [-8.94, 4.03, 10.01], [-7.31, 5.85, 10.08], [-7.31, 2.25, 10.66], [-8.93, 0.35, 11.65], [-8.93, 5.11, 12.18], [-7.31, 6.86, 12.35], [-8.93, 2.66, 12.4], [-7.39, 4.63, 14.05], [-8.98, 0.44, 14.12], [-7.34, 2.17, 14.26], [-7.31, 6.96, 14.75], [-8.93, 5.06, 15.84], [-8.95, 1.46, 16.42], [-7.34, 3.23, 16.43], [-8.82, 7.38, 16.56], [-7.18, 0.98, 18.13], [-8.7, 5.1, 18.29], [-7.22, 6.96, 18.4], [-7.09, 3.28, 18.82], [-3.24, 7.12, 30.76], [-5.67, 0.17, 29.77], [-3.24, 1.56, 29.0], [-3.24, 7.11, 27.78], [-5.67, 0.15, 26.94], [-3.23, 1.53, 25.9], [-3.29, 7.13, 24.84], [-5.69, 0.16, 23.57], [-3.21, 1.51, 22.93], [-3.4, 7.14, 21.81], [-5.68, 0.22, 20.52], [-2.73, 1.63, 20.11], [-8.11, 7.12, 30.76], [-0.8, 0.17, 29.77], [-8.11, 1.56, 29.0], [-8.11, 7.11, 27.78], [-0.8, 0.15, 26.94], [-8.11, 1.53, 25.9], [-8.07, 7.13, 24.83], [-0.81, 0.14, 23.88], [-8.17, 1.51, 22.94], [-7.97, 7.15, 21.79], [-0.83, 8.25, 20.98], [-8.64, 1.61, 20.12], [-5.67, 2.95, 30.76], [-8.11, 4.34, 29.77], [-5.67, 5.73, 29.0], [-5.67, 2.94, 27.78], [-8.11, 4.32, 26.94], [-5.67, 5.7, 25.9], [-5.67, 2.85, 24.78], [-8.13, 4.28, 23.99], [-5.68, 5.64, 23.12], [-5.7, 2.87, 21.77], [-8.21, 4.35, 21.19], [-5.7, 5.53, 20.46], [-0.8, 2.95, 30.76], [-3.24, 4.34, 29.77], [-0.8, 5.73, 29.0], [-0.8, 2.94, 27.78], [-3.24, 4.32, 26.94], [-0.8, 5.7, 25.9], [-0.8, 2.85, 24.88], [-3.21, 4.28, 23.99], [-0.81, 5.73, 23.09], [-0.81, 2.86, 21.99], [-3.17, 4.36, 21.18], [-0.82, 5.49, 20.31]], "relaxed_positions_A": [[-5.69, 4.07, 7.64], [-5.69, 0.39, 8.07], [-4.06, 2.26, 8.24], [-5.69, 6.36, 8.38], [-4.06, 8.29, 9.93], [-5.69, 4.03, 10.01], [-4.06, 5.85, 10.08], [-4.06, 2.25, 10.66], [-5.69, 0.35, 11.65], [-5.68, 5.11, 12.18], [-4.06, 6.86, 12.35], [-5.68, 2.66, 12.4], [-3.97, 4.61, 14.05], [-5.68, 0.43, 14.08], [-4.03, 2.16, 14.28], [-4.05, 6.93, 14.77], [-5.68, 5.0, 15.68], [-5.68, 1.48, 16.31], [-3.99, 3.19, 16.45], [-5.68, 7.33, 16.46], [-4.14, 0.94, 18.14], [-5.68, 5.04, 18.11], [-4.13, 6.9, 18.4], [-4.24, 3.24, 18.84], [-2.44, 4.07, 7.64], [-2.44, 0.39, 8.07], [-0.82, 2.26, 8.24], [-2.44, 6.36, 8.38], [-0.82, 8.29, 9.93], [-2.44, 4.03, 10.01], [-0.81, 5.85, 10.08], [-0.81, 2.25, 10.66], [-2.44, 0.35, 11.65], [-2.43, 5.11, 12.18], [-0.81, 6.86, 12.35], [-2.44, 2.66, 12.4], [-0.81, 4.63, 14.1], [-2.39, 0.41, 14.12], [-0.81, 2.21, 14.31], [-0.81, 6.95, 14.86], [-2.43, 5.04, 15.85], [-2.41, 1.41, 16.41], [-0.81, 3.24, 16.55], [-2.52, 7.34, 16.57], [-0.81, 0.91, 18.22], [-2.66, 5.06, 18.31], [-0.81, 6.75, 18.26], [-0.81, 3.33, 18.92], [-8.94, 4.07, 7.64], [-8.94, 0.39, 8.07], [-7.31, 2.26, 8.24], [-8.94, 6.36, 8.38], [-7.31, 8.29, 9.93], [-8.94, 4.03, 10.01], [-7.31, 5.85, 10.08], [-7.31, 2.25, 10.66], [-8.93, 0.35, 11.65], [-8.93, 5.11, 12.18], [-7.31, 6.86, 12.35], [-8.93, 2.66, 12.4], [-7.39, 4.61, 14.05], [-8.98, 0.41, 14.12], [-7.33, 2.16, 14.28], [-7.31, 6.93, 14.77], [-8.93, 5.04, 15.85], [-8.96, 1.41, 16.41], [-7.38, 3.19, 16.45], [-8.85, 7.34, 16.57], [-7.23, 0.94, 18.14], [-8.71, 5.06, 18.31], [-7.24, 6.9, 18.4], [-7.13, 3.24, 18.84], [-3.25, 7.08, 30.83], [-5.68, 0.12, 29.84], [-3.25, 1.51, 29.07], [-3.25, 7.06, 27.85], [-5.69, 0.1, 27.02], [-3.25, 1.49, 25.97], [-3.29, 7.11, 24.83], [-5.69, 0.12, 23.36], [-3.21, 1.45, 23.01], [-3.39, 7.1, 21.78], [-5.68, 0.21, 20.48], [-2.71, 1.61, 20.15], [-8.12, 7.08, 30.83], [-0.81, 0.12, 29.84], [-8.12, 1.51, 29.07], [-8.12, 7.06, 27.85], [-0.81, 0.1, 27.02], [-8.12, 1.49, 25.97], [-8.08, 7.11, 24.83], [-0.81, 0.1, 23.85], [-8.17, 1.45, 23.01], [-7.99, 7.1, 21.78], [-0.81, 8.17, 20.94], [-8.65, 1.61, 20.15], [-5.69, 2.9, 30.83], [-8.12, 4.29, 29.84], [-5.69, 5.68, 29.07], [-5.69, 2.89, 27.85], [-8.12, 4.27, 27.02], [-5.68, 5.66, 25.97], [-5.68, 2.79, 24.78], [-8.15, 4.25, 24.03], [-5.68, 5.57, 23.19], [-5.69, 2.84, 21.74], [-8.2, 4.29, 21.22], [-5.7, 5.57, 20.52], [-0.82, 2.9, 30.83], [-3.25, 4.29, 29.84], [-0.81, 5.68, 29.07], [-0.82, 2.89, 27.85], [-3.25, 4.27, 27.02], [-0.81, 5.66, 25.97], [-0.81, 2.81, 24.88], [-3.21, 4.25, 24.04], [-0.81, 5.66, 23.13], [-0.82, 2.81, 21.99], [-3.18, 4.3, 21.22], [-0.82, 5.39, 20.35]], "largest_force_eV_per_A": 0.028}, "run_times": ["structure search with the learned potential PET-MAD and D3 (120 atoms): 259 s on 16 vCPUs (AMD EPYC).", "r²SCAN+rVV10 relaxation of a slab in our DFT code, 5 runs (48 to 120 atoms): 24 to 212 s each on 16 vCPUs (AMD EPYC).", "r²SCAN+rVV10 single point of a slab in our DFT code, 5 runs (48 to 120 atoms): 16 to 365 s each on 16 vCPUs (AMD EPYC, Intel Xeon)."]}